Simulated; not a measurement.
{"formula": "Fr2SnO3", "space_group": "Cmcm", "property": "electric field gradients and quadrupole couplings", "method": {"name": "r²SCAN", "program": "dft", "known_error": "In our tests on 74 crystals, 83 quadrupole couplings of various elements lay typically 10% from the measured ones, and within 25% four times in five, though small ones can be far off."}, "notes": ["The gradients are for atoms at rest. Vzz is the tensor's principal value of largest size. A coupling is the size of eQVzz/h, for the isotope's tabulated quadrupole moment Q (Stone, IAEA, INDC(NDS)-0833, 2021). A site's number counts its element's sites in the structure's order.", "Spin–orbit coupling is left out, which can move the gradients at and beside Sn. In our tests it moved some heavy elements' by next to nothing, and Bi's in Bi₂Se₃ by over half.", "We haven't compared a gradient at Fr with measurement, so the known error doesn't cover it.", "The remaining notes are on the crystal's structure and ground state.", "Nearly all the compounds of Fr from which the hull is built are copies of like elements' compounds, so a missing competing phase is likelier than usual.", "The gap in r²SCAN is typically 20 to 30% too narrow, by our tests."], "caution": "Some of these results are doubtful; see the notes after them.", "structure": {"cell": {"a": 11.582, "b": 7.971, "c": 5.867}, "sites": [["Fr", "8g", 0.1618, 0.1495, 0.25], ["Sn", "4c", 0, 0.5807, 0.25], ["O", "4c", 0, 0.8255, 0.25], ["O", "8e", 0.3853, 0, 0]], "relaxed_in": "r²SCAN", "starting_structure": "a guess, made by putting other elements into another crystal's structure, with its cell estimated from like compounds, by learned potentials and a fit to DFT's volumes"}, "values": {"sites": {"Fr": {"Vzz_1e21_V_per_m2": -13.4, "asymmetry": 0.03}, "Sn": {"Vzz_1e21_V_per_m2": 6.32, "asymmetry": 0.92}, "O1": {"Vzz_1e21_V_per_m2": 8.79, "asymmetry": 0.11, "Vzz_axis": "along b (towards a neighbouring Sn)", "isotope": "17O", "quadrupole_coupling_size_MHz": 5.44, "highest_NQR_line_MHz": 1.63}, "O2": {"Vzz_1e21_V_per_m2": 6.11, "asymmetry": 0.91, "Vzz_axis": "at 40° to its shortest bond (to Sn)", "isotope": "17O", "quadrupole_coupling_size_MHz": 3.78, "highest_NQR_line_MHz": 1.02}}}, "ground_state": {"method": "r²SCAN", "program": "dft", "energy_above_hull_meV_per_atom": 0, "magnetic_order": "none"}, "notes_on_the_results": {"notes": ["By Löwdin's projections, O1's p orbital along the axis of Vzz holds 1.57 electrons, and the two across it 1.82 each on average; O2's p orbital along the axis of Vzz holds 1.58 electrons, and the two across it 1.79 each on average. These counts move charge from anions to cations, so they compare only between sites with like neighbours, and to about 0.03 electron. In our tests such counts followed large changes of a gradient, but not always those of about 10%.", "Where the asymmetry is near 1, Vzz's sign and axis say little."]}, "run_times": {"this_property": ["r²SCAN single point with electric field gradients (12 atoms, 160 k-points): 30 s on 4 vCPUs (Intel Xeon).", "r²SCAN single point (12 atoms, 160 k-points): 47 s on 4 vCPUs (Intel Xeon).", "Together these used 5.1 vCPU-minutes."]}}